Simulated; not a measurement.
{"formula": "BiMg2ScO6", "space_group": "R3", "property": "lattice thermal conductivity", "of": {"temperature_K": 600}, "method": {"name": "the phonons' Boltzmann equation with three-phonon, four-phonon and isotope scattering, and wave-like tunnelling between branches, on forces from r²SCAN", "program": "The DFT code, phono3py 4.13 and FourPhonon 1.3, with our own scripts for the force constants", "known_error": "In our test of r²SCAN near 300 K on 44 crystals that are bonded in three dimensions, it lay typically 13% above single crystals' measured values and 50% above polycrystals', and one in ten was off by a factor of 2."}, "notes": ["The crystal is taken as perfectly ordered, and any mixing of its elements on one kind of site, as in a solid solution, would usually lower the conductivity, and greatly if their masses differ widely.", "The conductivity is a mean over directions, for the perfect lattice as it is at 0 K, whether or not that survives to this temperature.", "The force constants were fitted to the forces in 142 randomly displaced supercells, with Born charges found by perturbation theory with r²SCAN.", "The strongest bonds set the cubic forces' share, which says little of a loosely held atom.", "The carriers' medians are weighted by the heat that each mode carries, and that of the free path needn't be the product of the other two. These medians follow whichever modes still carry the heat, so more scattering can raise them.", "Branches are counted from the lowest at each wavevector.", "The phonons' mesh has 1,089 wavevectors, and a listed mode's share of the heat is that of all its equivalent wavevectors together. The modes nearest Γ also stand for the longer waves that the mesh misses, so their shares, and those of the lowest frequencies, depend on the mesh.", "Tunnelling between branches is in the conductivity, and is left out of the shares of the heat and of the medians.", "An element's sites are numbered in the order in which the structure lists them.", "Wavevectors q are in the reciprocal axes of the conventional cell.", "The vibrations are calculated without spin–orbit coupling, which can shift them with such heavy atoms.", "The remaining notes are on the crystal's structure and ground state.", "The gap in r²SCAN is typically 20 to 30% too narrow, by our tests."], "values": {"conductivity_W_per_m_K": 4.4, "conductivity_by_axis_W_per_m_K": {"a": 4.3, "b": 4.3, "c": 4.4}, "isotopically_pure_conductivity_W_per_m_K": 4.4, "conductivity_in_100_nm_grains_W_per_m_K": 3.0, "frequency_below_which_heat_is_carried_in_100_nm_grains_cm-1": {"50%": 76, "90%": 222}, "percent_of_heat_by_the_lowest_three_branches_in_100_nm_grains": 85, "lattice_thermal_diffusivity_mm2_per_s": 1.3, "isochoric_heat_capacity_MJ_per_m3_K": 3.34, "heat_carriers": {"median_free_path_nm": 37, "median_speed_km_per_s": 3.6, "median_lifetime_ps": 7.8, "percent_of_heat_capacity_that_carries_half_the_heat": 0.37}, "frequency_below_which_heat_is_carried_cm-1": {"50%": 63, "90%": 126}, "percent_of_heat_by_frequency_cm-1": {"0 to 50": 41, "50 to 100": 41, "100 to 150": 8, "150 to 200": 2, "200 to 250": 1, "250 to 300": 2, "over 300": 5}, "percent_of_heat_by_branch": {"1": 34, "2": 28, "3": 28, "4": 1, "5": 1, "6": 1, "7 to 30": 7}, "modes_that_carry_the_most_heat": [{"branch": 3, "at": "q = (1/11, 0, 0)", "equivalent_wavevectors": 6, "frequency_cm-1": 45, "speed_km_per_s": 6.6, "lifetime_ps": 23, "percent_of_heat": 8.5}, {"branch": 1, "at": "q = (1/11, 0, 0)", "equivalent_wavevectors": 6, "frequency_cm-1": 25, "speed_km_per_s": 3.8, "lifetime_ps": 53, "percent_of_heat": 6.2}, {"branch": 1, "at": "q = (0, 1/11, 1/3)", "equivalent_wavevectors": 6, "frequency_cm-1": 38, "speed_km_per_s": 3.6, "lifetime_ps": 48, "percent_of_heat": 5.3}, {"branch": 3, "at": "q = (0, 0, 1/3)", "equivalent_wavevectors": 2, "frequency_cm-1": 50, "speed_km_per_s": 6.1, "lifetime_ps": 29, "percent_of_heat": 4.2}, {"branch": 2, "at": "q = (1/11, 0, 0)", "equivalent_wavevectors": 6, "frequency_cm-1": 26, "speed_km_per_s": 3.9, "lifetime_ps": 26, "percent_of_heat": 3.2}, {"branch": 1, "at": "q = (1/11, 0, 1/3)", "equivalent_wavevectors": 6, "frequency_cm-1": 38, "speed_km_per_s": 3.6, "lifetime_ps": 25, "percent_of_heat": 2.8}, {"branch": 2, "at": "q = (0, 1/11, 1/3)", "equivalent_wavevectors": 6, "frequency_cm-1": 40, "speed_km_per_s": 3.7, "lifetime_ps": 20, "percent_of_heat": 2.4}, {"branch": 3, "at": "q = (1/11, 0, 1/3)", "equivalent_wavevectors": 6, "frequency_cm-1": 67, "speed_km_per_s": 6.0, "lifetime_ps": 7.3, "percent_of_heat": 2.2}], "heat_capacity_weighted_anharmonic_linewidth_percent_of_frequency": 3.0, "cubic_forces_at_classical_thermal_displacements_percent_of_harmonic": 21, "four_phonon_percent_of_heat_carrying_phonons_scattering": 5, "tunnelling_percent_of_conductivity": 12}, "structure": {"cell": {"a": 5.294, "c": 14.24}, "sites": [["Bi", "3a", 0, 0, 0], ["Mg", "3a", 0, 0, 0.2075], ["Mg", "3a", 0, 0, 0.7069], ["Sc", "3a", 0, 0, 0.4955], ["O", "9b", 0.034, 0.6692, 0.7683], ["O", "9b", 0.0336, 0.3659, 0.2687]], "relaxed_in": "r²SCAN", "starting_structure": "a calculated one from the Alexandria database"}, "ground_state": {"method": "r²SCAN", "program": "dft", "energy_above_hull_meV_per_atom": 5, "magnetic_order": "none"}, "notes_on_the_results": {"notes": ["The conductivity would be 5% higher without four-phonon scattering, and unchanged in the relaxation-time approximation.", "Our own correction for the longest sound waves, which phono3py's mesh samples poorly, gives 15% of the conductivity.", "The grains' walls are taken to scatter every phonon. The conductivity in grains includes 0.50 W/(m K) of tunnelling, which was calculated again with the walls' scattering added to the modes' widths.", "Tunnelling isn't calculated again for the mean values without four-phonon scattering and with one isotope of each element, but is held at 0.50 W/(m K).", "By the fitted force constants, the lowest optical mode at Γ is 194 cm⁻¹, moving the atoms mostly along c, with 36% of its kinetic energy on Mg (34% on Mg2), 31% on Bi, 17% on Sc and 15% on O; and the lowest mode of the waves that double the cell, at q = (0, 1/2, 1), is 102 cm⁻¹, with 77% of its kinetic energy on Bi and 13% on O. A mode can be low because its atoms are heavy, so these shares needn't show which atom is held most loosely.", "A separate calculation of its harmonic spectrum, by frozen waves, found no imaginary mode at its own wavevectors."]}, "run_times": {"this_property": ["Drawing of randomly displaced supercells: 1 s on 4 vCPUs (Intel Xeon).", "r²SCAN single point, 144 runs: from 10 s (30 atoms, 9 k-points) to 23 s (40 atoms, 12 k-points) on 4 vCPUs (AMD EPYC), summing to 41 min.", "r²SCAN single point, 2 runs (50 atoms, 12 k-points): 8 to 13 s each on 16 vCPUs (AMD EPYC).", "r²SCAN DFPT permittivity and Born charges with their ground state (10 atoms, 5×5×5 k-mesh, further k-points of its own for the field's response): 12 s on 16 vCPUs (AMD EPYC).", "phono3py and FourPhonon, phonon Boltzmann transport with three-phonon scattering and randomly sampled four-phonon processes, after a fit of force constants to given forces (10 atoms, 1,089 three-phonon q-points): 4.2 min on 16 vCPUs (AMD EPYC).", "Together these used 4.0 vCPU-hours."]}}